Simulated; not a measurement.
{"series": "Mean threshold displacement energies of Sb", "what_changes": "the crystal", "about": "These values are gathered from the members' own records, and the series may have further members that aren't given here. A pair of members is compared in the methods that have both. The methods disagree on it if two put it in opposite orders, each by more than any stated margin, and it's otherwise too close to tell if one is within that margin. Signs are counted likewise. A percentage is null where the mean size is within the margin. Agreement between methods doesn't show that they're right.", "quantities": [{"quantity": "the mean over random directions of the threshold for any lasting damage, in eV", "methods_and_checks": [{"for": ["Sb, bonded to 4 Al, in AlSb (zinc blende structure)", "Sb, bonded to 4 Ga, in GaSb (zinc blende structure)"], "about": "Molecular dynamics in r²SCAN, in VASP, from rest, in cells of about 140 to 200 atoms. The damage may be among any of the crystal's elements, and not only the struck one. In tetrahedral semiconductors this method passed its check against measurements. It sets r²SCAN's least threshold for a vacancy and an interstitial, over 10 to 16 directions, against one study's least threshold for each atom, as measured by irradiation with electrons: Si in Si, 10.4 against 12.9 eV (−19%, Loferski and Rappaport, Phys. Rev. 111, 432 (1958)); Ge in Ge, 9.52 against 14.5 eV (−34%, Loferski and Rappaport, Phys. Rev. 111, 432 (1958)); C in diamond, 31.1 against 35 eV (−11%, Phys. Rev. B 14, 3690 (1976)); C in SiC (3C), 18 against 21 eV (−14%, Limoge, C. R. Physique 9, 370 (2008)); As in GaAs, 10.4 against 10 eV (+4%, Barry et al., IEEE Trans. Nucl. Sci. 37, 1726 (1990)); P in InP, 10.4 against 8 eV (+30%, Massarani and Bourgoin, Phys. Rev. B 34, 2470 (1986)); Ga in GaN, 23.7 against 19 eV (+25%, IEEE Trans. Nucl. Sci. (2002)). The median error is 19%, against a pass mark of 25%. Of the 13 pairs whose measured values differ by a factor of 1.5 or more, 11 are in the right order, against a mark of 80%, and the error in their log ratios is 32% of those ratios' size, against a mark of 50%. Our rule for an empty site was changed after InP's first results had been seen. That is 7 of the 14 atoms that were planned, and the rest were left out for their cost and their little use in chips. Indium in InP wasn't among them, as its two measurements disagree (3 to 4 eV, and 6.7), but our 10.4 eV is at least 55% over both, and with 6.7 the pairs' order would just miss its mark. Our damage may be among any element and has to last only a picosecond or less, whereas a measurement is put down to one element, and sees only defects that last far longer."}, {"for": ["Sb, bonded to 6 Te, in Sb2Te3 (tetradymite structure)"], "about": "Molecular dynamics in r²SCAN, in VASP, from rest, in cells of about 140 to 200 atoms. The damage may be among any of the crystal's elements, and not only the struck one. In crystals of this sort these thresholds haven't been checked against measurements. In oxides, the same method's least thresholds for O came out 60% and 72% under two measured ones."}], "members": [{"member": "Sb, bonded to 4 Al, in AlSb (zinc blende structure)", "note": "It's the mean of only 6 directions, with a standard error of 10%. In 3 of its 6 directions, the kick empties a site of another element, and none of Sb.", "r²SCAN": 16.0}, {"member": "Sb, bonded to 4 Ga, in GaSb (zinc blende structure)", "note": "It's the mean of only 6 directions, with a standard error of 6%. In 3 of its 6 directions, the kick empties a site of another element, and none of Sb.", "r²SCAN": 13.6}, {"member": "Sb, bonded to 6 Te, in Sb2Te3 (tetradymite structure)", "note": "It's the mean of only 6 directions, with a standard error of 25%.", "r²SCAN": 14.4}]}, {"quantity": "the mean over random directions of the threshold for a vacancy and an interstitial, in eV", "methods_and_checks": [{"for": ["Sb, bonded to 4 Al, in AlSb (zinc blende structure)", "Sb, bonded to 4 Ga, in GaSb (zinc blende structure)"], "about": "Molecular dynamics in r²SCAN, in VASP, from rest, in cells of about 140 to 200 atoms. The damage may be among any of the crystal's elements, and not only the struck one. In tetrahedral semiconductors this method passed its check against measurements. It sets r²SCAN's least threshold for a vacancy and an interstitial, over 10 to 16 directions, against one study's least threshold for each atom, as measured by irradiation with electrons: Si in Si, 10.4 against 12.9 eV (−19%, Loferski and Rappaport, Phys. Rev. 111, 432 (1958)); Ge in Ge, 9.52 against 14.5 eV (−34%, Loferski and Rappaport, Phys. Rev. 111, 432 (1958)); C in diamond, 31.1 against 35 eV (−11%, Phys. Rev. B 14, 3690 (1976)); C in SiC (3C), 18 against 21 eV (−14%, Limoge, C. R. Physique 9, 370 (2008)); As in GaAs, 10.4 against 10 eV (+4%, Barry et al., IEEE Trans. Nucl. Sci. 37, 1726 (1990)); P in InP, 10.4 against 8 eV (+30%, Massarani and Bourgoin, Phys. Rev. B 34, 2470 (1986)); Ga in GaN, 23.7 against 19 eV (+25%, IEEE Trans. Nucl. Sci. (2002)). The median error is 19%, against a pass mark of 25%. Of the 13 pairs whose measured values differ by a factor of 1.5 or more, 11 are in the right order, against a mark of 80%, and the error in their log ratios is 32% of those ratios' size, against a mark of 50%. Our rule for an empty site was changed after InP's first results had been seen. That is 7 of the 14 atoms that were planned, and the rest were left out for their cost and their little use in chips. Indium in InP wasn't among them, as its two measurements disagree (3 to 4 eV, and 6.7), but our 10.4 eV is at least 55% over both, and with 6.7 the pairs' order would just miss its mark. Our damage may be among any element and has to last only a picosecond or less, whereas a measurement is put down to one element, and sees only defects that last far longer."}, {"for": ["Sb, bonded to 6 Te, in Sb2Te3 (tetradymite structure)"], "about": "Molecular dynamics in r²SCAN, in VASP, from rest, in cells of about 140 to 200 atoms. The damage may be among any of the crystal's elements, and not only the struck one. In crystals of this sort these thresholds haven't been checked against measurements. In oxides, the same method's least thresholds for O came out 60% and 72% under two measured ones."}], "members": [{"member": "Sb, bonded to 4 Al, in AlSb (zinc blende structure)", "note": "It's the mean of only 6 directions, with a standard error of 16%. In 3 of its 6 directions, the kick empties a site of another element, and none of Sb.", "r²SCAN": 18.7}, {"member": "Sb, bonded to 4 Ga, in GaSb (zinc blende structure)", "note": "It's the mean of only 6 directions, with a standard error of 7%. In 3 of its 6 directions, the kick empties a site of another element, and none of Sb.", "r²SCAN": 14.9}, {"member": "Sb, bonded to 6 Te, in Sb2Te3 (tetradymite structure)", "note": "It's the mean of only 6 directions, with a standard error of 22%.", "r²SCAN": 15.9}]}]}